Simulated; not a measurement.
{"formula": "CaF2", "space_group": "P4_2/mnm", "property": "relaxed structure and formation energy", "method": {"name": "r²SCAN", "program": "dft", "known_error": "On oxides and halides in our tests, it missed measured formation enthalpies by 0.07 eV per atom and volumes by 1% on average. Its competing phases and elements may have used any of our builds. Put on one zero, their energies agreed within 0.13 meV per atom in nine of ten, but about one magnetic run in fifty ended in another state."}, "notes": ["A learned potential took the relaxation's first steps, and DFT finished it. No distortion of lower symmetry was looked for, except any that an order of spins or orbitals brings, so the crystal may be unstable against one.", "The hull is built from a list of measured and predicted phases of these elements, in the same method. Most of those were relaxed by a learned potential and then loosely by DFT, which in a few left the potential's cell as it was.", "The formation energy is relative to fcc Ca and F₂ molecules.", "The gap of a halide in r²SCAN is typically 25 to 35% too narrow, by our tests."], "values": {"formation_energy_eV_per_atom": -4.162, "energy_above_hull_meV_per_atom": 83, "cohesive_energy_eV_per_atom": 5.44, "band_gap_eV": 7.6, "gap_is_direct": true, "least_direct_gap_eV": 7.6, "density_g_per_cm3": 2.73, "volume_Å3_per_atom": 15.84, "magnetic_order": "none", "dimensions_of_bonding": 3, "is_polar": false, "nearest_neighbours_Å": {"Ca–F": 2.25}, "neighbours": {"Ca": "6 F (2 at 2.25 and 4 at 2.27 Å) [CaF₆ octahedron, angles 77 to 103°]", "F": "3 Ca (1 at 2.25 and 2 at 2.27 Å)"}, "shortest_distances_of_other_pairs_Å": {"Ca–Ca": 3.56}, "lowest_mixture_of_other_formulas": [{"formula": "CaF3", "space_group": "P2_1/m", "share_of_atoms": 0.8, "formation_energy_eV_per_atom": -3.108, "structure_is_by_analogy": true}, {"formula": "Ca2F", "space_group": "Cm", "share_of_atoms": 0.2, "formation_energy_eV_per_atom": -1.997, "structure_is_from": "the Materials Project"}], "energy_above_that_mixture_meV_per_atom": -1276}, "measured": ["Measured on CaF2 (Fm-3m): band gap 12.0 eV.", "Measured on CaF2 (Fm-3m): band gap 12.0 eV (approximate value).", "Measured on CaF2 (Fm-3m): band gap 11.92 eV.", "Measured on CaF2 (Fm-3m): cohesive energy 1548 kJ/mol (298 K, enthalpy of atomization at 25 C).", "Measured on CaF2 (Fm-3m): cohesive energy 370.6 kcal/mol (experimental atomization energy per formula unit).", "Measured on CaF2 (Fm-3m): cohesive energy 374 kcal/mol.", "Measured on CaF2 (Fm-3m): density 3.18 g/cm³ (natural).", "Measured on CaF2 (CaF2 type, Fm-3m): density 3.18 g/cm³.", "Measured on CaF2 (cubic, Fm-3m): density 3.18 g/cm³ (293 K).", "Measured on CaF2 (Fm-3m): formation enthalpy -1228 kJ/mol (quoted from a thermochemical compilation).", "Measured on CaF2 (fluorite, Fm-3m): formation enthalpy -1219.6 kJ/mol (298.15 K).", "Measured on CaF2 (Fm-3m): formation enthalpy -1220 kJ/mol (298 K).", "Measured on CaF2 (fluorite, Fm-3m): smallest direct gap 11.7 eV (single crystal, Γ15-Γ1 interband transition, above exciton peak, reflection spectra).", "Measured on CaF2 (Fm-3m): smallest direct gap 12.1 eV (far-UV reflectance).", "Measured on CaF2 (Fm-3m): volume 13.59 Å³/atom (diffraction).", "Measured on CaF2 (Fm-3m): volume 13.50 Å³/atom (100 K, diffraction)."], "structure": {"cell": {"a": 5.165, "c": 3.561}, "sites": [["Ca", "2a", 0, 0, 0], ["F", "4f", 0.3075, 0.3075, 0]], "relaxed_in": "r²SCAN", "before_relaxation": {"source": "a calculated one from the Open Quantum Materials Database", "space_group": "Pnnm", "cell": {"a": 5.06, "b": 5.06, "c": 3.501}, "sites": [["Ca", "2a", 0, 0, 0], ["F", "4g", 0.3168, 0.297, 0]]}}, "notes_on_the_results": {"notes": ["The crystal's relaxation began in space group Pnnm with 6 atoms in the primitive cell, and ended within 0.03 Å of the higher symmetry of space group P4_2/mnm.", "Through its 6 F, Ca shares edges with 2 Ca, and corners with 8 Ca (Ca–F–Ca 128°).", "The crystal lies 83 meV per atom above another structure of this formula, a measured one (COD 2300449) in space group Fm-3m. That structure has a formation energy of −4.245 eV per atom and 13.4 Å³ per atom, and is listed with 3 atoms in its primitive cell. On its own mesh of k-points, that structure's gap is 8.0 eV in r²SCAN.", "The relaxed crystal is itself among the listed phases, one built by analogy with a form of YbF₂.", "No moments survive from a start with parallel spins.", "The band gap is direct, at Γ."]}, "run_times": {"relaxation_and_ground_state": ["The learned potential PET-MAD, first guess at the structure, which DFT may not use (6 atoms): 16 s on 4 vCPUs (AMD EPYC).", "r²SCAN single point (6 atoms, 120 k-points, spin-polarised): 9 s on 4 vCPUs (AMD EPYC).", "r²SCAN relaxation, 2 runs (6 atoms): 9 s (400 k-points, 2 steps) and 10 s (120 k-points, 7 steps) on 4 vCPUs (AMD EPYC).", "r²SCAN single point with band energies, 2 runs (6 atoms, 120 k-points): 6 s (bands at 4 k-points) and 11 s (bands at 135 k-points) on 4 vCPUs (AMD EPYC).", "Together these used 4.1 vCPU-minutes."]}}